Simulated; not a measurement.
{"material": "amorphous MgZrO₃ on Ge", "family": "amorphous insulators on silicon, germanium and other cubic channels", "design": {"channel": "Ge", "host": "Mg", "guest": "Zr", "share": 0.5, "nitrogen": 0}, "what": "one cell of amorphous MgZrO₃", "formula": "Mg22Zr22O66", "method": "Quenched from the melt with the learned potential PET-MAD, which also gave the vibrations, and relaxed with its cell in r²SCAN (our DFT code). The gap with vibrations is from one snapshot, so its difference from the gap at rest is noisy. A gap is at Γ. It passes over one filled level for every 20 anions, and up to as many empty ones that are spread over fewer than ten atoms. The optical permittivity is from r²SCAN in VASP.", "check_against_measurements": {"summary": "This method failed its check, against internal photoemission from one group on 12 channels and photoemission from seven groups on silicon. Between channels, a change in the insulator's conduction edge over the channel's valence edge was 0.68 eV off (root mean square), where 0.5 was allowed and predicting no change gives 0.70. A change of insulator was 0.69 eV off for electrons, against 0.64, and 0.87 for holes, against 0.92. Without silica, both were about twice as far off as predicting no change. Against internal photoemission, the conduction edges of insulators other than silica lay 0.5 eV too low on silicon, on average, and 0.5 eV too high on germanium. Barriers for holes were 0.7 eV too high on average, and Al₂O₃'s and HfO₂'s on silicon 0.9 to 2.3 eV too high. Nine of the alloy channels weren't compared, SiGe among them. The channel's gap, which the barrier for electrons subtracts, is unchecked, as are the density, the permittivity and the bonds.", "properties": {}}, "caveats": ["By our own rule, a cell is partly crystallised if its cations' strongest Bragg peak is over half a perfect crystal's. Glassy ones have 0.15 to 0.4 of it, and some lie between.", "The hybrid's gaps of these glasses can miss those of real films by about 2 eV either way. Silica's is 9.9 eV against a measured 8.9 (Afanas'ev and Stesmans, 2000)."], "quench_ps": 13.8, "partly_crystallised": false, "density_g_cm3": 4.422, "optical_permittivity_zz": 3.781, "gap_ev": {"r2scan": 4.171, "hse06": 5.258, "dielectric_dependent_pbe0": 6.162, "dielectric_dependent_pbe0_with_vibrations": 5.767}, "cations": {"Mg": {"anions_around": 5.091, "median_bond_angstrom": 2.048}, "Zr": {"anions_around": 6.273, "median_bond_angstrom": 2.119}}, "largest_force_left_ev_angstrom": 0.018, "structure_from_learned_potential": {"lattice_angstrom": [[11.173, 0.0, 0.0], [0.0, 11.173, 0.0], [0.0, 0.0, 11.173]], "sites_fractional": [["Zr", 0.9016, 0.114, 0.1995], ["O", 0.1039, 0.6976, 0.1372], ["O", 0.8525, 0.955, 0.1251], ["Zr", 0.1873, 0.3727, 0.2104], ["Mg", 0.2325, 0.0764, 0.1383], ["Zr", 0.1306, 0.8551, 0.2414], ["O", 0.3431, 0.0618, 0.7533], ["Mg", 0.117, 0.1227, 0.3805], ["Mg", 0.5805, 0.7664, 0.2029], ["O", 0.3134, 0.8101, 0.8521], ["Mg", 0.4422, 0.4714, 0.6264], ["O", 0.5904, 0.95, 0.209], ["Zr", 0.7403, 0.8226, 0.7176], ["Mg", 0.5226, 0.4151, 0.2039], ["Mg", 0.8684, 0.8563, 0.2754], ["Mg", 0.3549, 0.2172, 0.9929], ["O", 0.7307, 0.3076, 0.8904], ["Zr", 0.1895, 0.7389, 0.9834], ["Mg", 0.2626, 0.9844, 0.8923], ["O", 0.664, 0.6162, 0.5077], ["O", 0.3883, 0.1648, 0.1849], ["O", 0.0059, 0.7623, 0.346], ["O", 0.1864, 0.5292, 0.3472], ["Zr", 0.7493, 0.3344, 0.0668], ["O", 0.9113, 0.757, 0.6661], ["O", 0.462, 0.0367, 0.4186], ["Mg", 0.9095, 0.3727, 0.4382], ["O", 0.5999, 0.1423, 0.7392], ["O", 0.4321, 0.0517, 0.9818], ["O", 0.1291, 0.6423, 0.6125], ["O", 0.2719, 0.7717, 0.3247], ["O", 0.6481, 0.8581, 0.5623], ["O", 0.4951, 0.8005, 0.386], ["Zr", 0.4651, 0.708, 0.8694], ["Zr", 0.3285, 0.2344, 0.7062], ["Zr", 0.6282, 0.2394, 0.5952], ["O", 0.4521, 0.63, 0.7098], ["O", 0.6668, 0.1331, 0.4564], ["O", 0.8293, 0.9673, 0.768], ["O", 0.7144, 0.1799, 0.1818], ["Mg", 0.0242, 0.7705, 0.5221], ["O", 0.6693, 0.0552, 0.9581], ["O", 0.5528, 0.3064, 0.0548], ["O", 0.5952, 0.4054, 0.6927], ["Zr", 0.785, 0.1421, 0.8195], ["Zr", 0.1769, 0.4858, 0.5288], ["O", 0.5216, 0.3069, 0.3404], ["O", 0.3303, 0.6312, 0.9887], ["Zr", 0.0696, 0.2514, 0.9735], ["O", 0.7333, 0.3825, 0.4889], ["Mg", 0.9994, 0.5239, 0.9969], ["O", 0.9026, 0.2393, 0.0632], ["O", 0.3532, 0.4691, 0.1919], ["Mg", 0.7325, 0.8996, 0.0135], ["O", 0.0976, 0.1998, 0.1761], ["O", 0.2397, 0.0023, 0.2996], ["Zr", 0.3219, 0.9194, 0.4447], ["O", 0.397, 0.3197, 0.8535], ["O", 0.8913, 0.4776, 0.7032], ["O", 0.5487, 0.5365, 0.9323], ["O", 0.8143, 0.7805, 0.9069], ["O", 0.5353, 0.5985, 0.2542], ["O", 0.8084, 0.2098, 0.6482], ["Mg", 0.9642, 0.8476, 0.8243], ["O", 0.0506, 0.6764, 0.8865], ["O", 0.198, 0.9033, 0.0675], ["O", 0.6044, 0.753, 0.0256], ["O", 0.8836, 0.222, 0.3523], ["O", 0.0412, 0.3827, 0.5485], ["Mg", 0.9955, 0.3205, 0.72], ["Zr", 0.3619, 0.6116, 0.315], ["Mg", 0.6978, 0.2708, 0.3369], ["Zr", 0.7148, 0.6296, 0.945], ["O", 0.2254, 0.281, 0.3696], ["O", 0.9591, 0.1773, 0.8424], ["Mg", 0.0303, 0.5968, 0.2721], ["Zr", 0.5115, 0.727, 0.5566], ["O", 0.57, 0.8472, 0.7998], ["Mg", 0.3659, 0.463, 0.9977], ["O", 0.1183, 0.9186, 0.783], ["Mg", 0.2296, 0.7928, 0.6862], ["O", 0.3782, 0.8337, 0.5975], ["O", 0.1597, 0.8817, 0.5408], ["O", 0.0481, 0.4029, 0.8807], ["Mg", 0.8483, 0.1071, 0.4904], ["Zr", 0.5554, 0.1004, 0.107], ["O", 0.8951, 0.5338, 0.3695], ["Mg", 0.5127, 0.0181, 0.8272], ["O", 0.6981, 0.6396, 0.7602], ["O", 0.0439, 0.4597, 0.1555], ["Zr", 0.3893, 0.2006, 0.3812], ["O", 0.8017, 0.9687, 0.3857], ["O", 0.2831, 0.4154, 0.646], ["O", 0.2614, 0.0927, 0.5171], ["O", 0.2015, 0.1281, 0.968], ["Zr", 0.133, 0.0473, 0.6433], ["O", 0.4004, 0.5745, 0.4831], ["O", 0.2377, 0.3465, 0.0373], ["O", 0.8214, 0.5118, 0.0217], ["Mg", 1.0, 0.6084, 0.7307], ["Zr", 0.7253, 0.5711, 0.337], ["Mg", 0.5659, 0.3621, 0.869], ["O", 0.7442, 0.7302, 0.2627], ["O", 0.0134, 0.0876, 0.5277], ["O", 0.4442, 0.2636, 0.5625], ["Zr", 0.6261, 0.9552, 0.3976], ["O", 0.7038, 0.4229, 0.2276], ["O", 0.1519, 0.2166, 0.7127], ["O", 0.0185, 0.9953, 0.2784], ["Zr", 0.7357, 0.5027, 0.6354]]}, "structure_after_r2scan": {"lattice_angstrom": [[11.361, -0.084, 0.047], [-0.084, 10.995, -0.348], [0.047, -0.348, 10.827]], "sites_fractional": [["Zr", 0.9259, 0.126, 0.1942], ["O", 0.0992, 0.7106, 0.1355], ["O", 0.8706, 0.9602, 0.129], ["Zr", 0.196, 0.3862, 0.2053], ["Mg", 0.2121, 0.0869, 0.1492], ["Zr", 0.1421, 0.8621, 0.255], ["O", 0.2869, 0.0517, 0.7303], ["Mg", 0.0955, 0.1755, 0.417], ["Mg", 0.5771, 0.767, 0.204], ["O", 0.3158, 0.8118, 0.8498], ["Mg", 0.4494, 0.4577, 0.6173], ["O", 0.5991, 0.9596, 0.2068], ["Zr", 0.7419, 0.8022, 0.7121], ["Mg", 0.5259, 0.4067, 0.2033], ["Mg", 0.8769, 0.8557, 0.2738], ["Mg", 0.3417, 0.2134, 0.984], ["O", 0.7384, 0.3004, 0.8867], ["Zr", 0.1789, 0.7504, 0.9736], ["Mg", 0.2736, 0.9831, 0.9025], ["O", 0.6707, 0.6234, 0.5181], ["O", 0.3631, 0.1825, 0.166], ["O", 0.0104, 0.7712, 0.3521], ["O", 0.1916, 0.5505, 0.3357], ["Zr", 0.7683, 0.334, 0.0657], ["O", 0.9052, 0.7295, 0.6702], ["O", 0.4616, 0.038, 0.4584], ["Mg", 0.9073, 0.3881, 0.4456], ["O", 0.6035, 0.1194, 0.7302], ["O", 0.4331, 0.0568, 0.9698], ["O", 0.1302, 0.6331, 0.6093], ["O", 0.2756, 0.7904, 0.3483], ["O", 0.6416, 0.8642, 0.5698], ["O", 0.5095, 0.7859, 0.3802], ["Zr", 0.4579, 0.7009, 0.8768], ["Zr", 0.3158, 0.2344, 0.6856], ["Zr", 0.6219, 0.2277, 0.5923], ["O", 0.462, 0.617, 0.7079], ["O", 0.6789, 0.1283, 0.4458], ["O", 0.8314, 0.952, 0.7568], ["O", 0.7405, 0.1792, 0.1659], ["Mg", 0.0209, 0.7605, 0.5318], ["O", 0.6686, 0.0507, 0.9563], ["O", 0.5679, 0.3, 0.0499], ["O", 0.6018, 0.3968, 0.6962], ["Zr", 0.7821, 0.1288, 0.813], ["Zr", 0.1971, 0.4764, 0.5107], ["O", 0.5368, 0.2434, 0.2912], ["O", 0.3118, 0.631, 0.9774], ["Zr", 0.0758, 0.2709, 0.9336], ["O", 0.7191, 0.3747, 0.4805], ["Mg", 0.9909, 0.5362, 0.0004], ["O", 0.9283, 0.2471, 0.0508], ["O", 0.3634, 0.4752, 0.1804], ["Mg", 0.725, 0.9137, 0.0458], ["O", 0.1073, 0.2198, 0.2207], ["O", 0.2656, 0.0223, 0.3119], ["Zr", 0.3018, 0.9533, 0.4836], ["O", 0.4028, 0.303, 0.843], ["O", 0.9023, 0.4536, 0.6362], ["O", 0.5403, 0.5324, 0.9401], ["O", 0.794, 0.7892, 0.9221], ["O", 0.5452, 0.5905, 0.2516], ["O", 0.8034, 0.2092, 0.6488], ["Mg", 0.9499, 0.8241, 0.8434], ["O", 0.0344, 0.6711, 0.891], ["O", 0.2084, 0.9096, 0.0785], ["O", 0.5776, 0.7614, 0.0236], ["O", 0.8911, 0.2181, 0.3607], ["O", 0.0683, 0.3537, 0.4999], ["Mg", 0.9805, 0.2904, 0.6738], ["Zr", 0.3718, 0.6268, 0.316], ["Mg", 0.7078, 0.2606, 0.3309], ["Zr", 0.7052, 0.6342, 0.965], ["O", 0.2781, 0.3381, 0.3756], ["O", 0.9648, 0.1452, 0.8231], ["Mg", 0.0322, 0.604, 0.2719], ["Zr", 0.5069, 0.7348, 0.5709], ["O", 0.5619, 0.8254, 0.7801], ["Mg", 0.3658, 0.4683, 0.9909], ["O", 0.1065, 0.8959, 0.8226], ["Mg", 0.2187, 0.7911, 0.6904], ["O", 0.3619, 0.8239, 0.5938], ["O", 0.138, 0.9008, 0.5716], ["O", 0.0193, 0.42, 0.854], ["Mg", 0.8521, 0.0964, 0.4929], ["Zr", 0.5518, 0.1233, 0.1122], ["O", 0.8916, 0.5438, 0.3672], ["Mg", 0.5375, 0.9998, 0.8366], ["O", 0.7121, 0.62, 0.7793], ["O", 0.0503, 0.4642, 0.1478], ["Zr", 0.3786, 0.1888, 0.3652], ["O", 0.7996, 0.9412, 0.4076], ["O", 0.2848, 0.4154, 0.6491], ["O", 0.249, 0.1394, 0.5162], ["O", 0.185, 0.1255, 0.9684], ["Zr", 0.0984, 0.0498, 0.7061], ["O", 0.4, 0.5691, 0.4788], ["O", 0.23, 0.3556, 0.0162], ["O", 0.8177, 0.5175, 0.0303], ["Mg", 0.0056, 0.5721, 0.7316], ["Zr", 0.7254, 0.5815, 0.3307], ["Mg", 0.5695, 0.3548, 0.8713], ["O", 0.7488, 0.7262, 0.2273], ["O", 0.0082, 0.1156, 0.5675], ["O", 0.451, 0.2742, 0.5509], ["Zr", 0.6241, 0.952, 0.4034], ["O", 0.7056, 0.418, 0.2326], ["O", 0.1449, 0.2393, 0.7446], ["O", 0.0366, 0.0097, 0.2877], ["Zr", 0.7358, 0.497, 0.6305]]}, "run_times": ["r²SCAN and HSE06 on the channel's crystal in our DFT code (8 atoms): 44 s on 16 vCPUs (Intel Xeon).", "melt, quench and vibrations of the glass with PET-MAD, 6 runs (110 atoms): 1,913 to 2,056 s each on 4 vCPUs (AMD EPYC).", "r²SCAN relaxation of the glass in our DFT code, 6 runs (110 atoms): 125 to 583 s each on 16 vCPUs (AMD EPYC).", "levels of the glass in our DFT code, once with HSE06 and twice with dielectric-dependent PBE0, 6 runs (110 atoms): 225 to 669 s each on 16 vCPUs (AMD EPYC).", "melt and quench of the insulator on the channel with PET-MAD, 10 runs (239 atoms): 632 to 1,253 s each on 16 vCPUs (AMD EPYC, Intel Xeon).", "r²SCAN relaxation of the stack in our DFT code, 10 runs (239 atoms): 244 to 863 s each on 16 vCPUs (AMD EPYC, Intel Xeon)."]}